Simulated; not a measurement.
{"formula": "La3Ga5TaO14", "space_group": "P321", "property": "relaxed structure and formation energy", "method": {"name": "r²SCAN", "program": "dft", "known_error": "On oxides and halides in our tests, it missed measured formation enthalpies by 0.07 eV per atom and volumes by 1% on average. Its competing phases and elements may have used any of our builds. Put on one zero, their energies agreed within 0.13 meV per atom in nine of ten, but about one magnetic run in fifty ended in another state."}, "notes": ["A learned potential took the relaxation's first steps, and DFT finished it. No distortion of lower symmetry was looked for, except any that an order of spins or orbitals brings, so the crystal may be unstable against one.", "The hull is built from a list of measured and predicted phases of these elements, in the same method. Most of those were relaxed by a learned potential and then loosely by DFT, which in a few left the potential's cell as it was.", "In our tests the cohesive energies of 22 transition metals missed by 0.4 eV per atom on average, and a compound carries its elements' errors in proportion.", "The states at the Fermi level are averaged over about 0.1 eV.", "A label such as Ga1 counts that element's sites, in the structure's order.", "Our list of phases has no other structure of this formula, so none was compared.", "The relaxed crystal is itself among the listed phases, one from the Materials Project."], "structure": {"cell": {"a": 8.243, "c": 5.227}, "sites": [["La", "3e", 0.4267, 0, 0], ["Ga", "2d", "1/3", "2/3", 0.4699], ["Ga", "3f", 0.7581, 0, 0.5], ["Ta", "1a", 0, 0, 0], ["O", "2d", "1/3", "2/3", 0.8168], ["O", "6g", 0.0773, 0.2198, 0.7622], ["O", "6g", 0.1453, 0.6875, 0.3058]], "relaxed_in": "r²SCAN", "before_relaxation": {"source": "a calculated one from the Materials Project", "space_group": "P321", "cell": {"a": 8.383, "c": 5.269}, "sites": [["La", "3e", 0.4274, 0, 0], ["Ga", "2d", "1/3", "2/3", 0.4698], ["Ga", "3f", 0.7565, 0, 0.5], ["Ta", "1a", 0, 0, 0], ["O", "2d", "1/3", "2/3", 0.8187], ["O", "6g", 0.0779, 0.2201, 0.7661], ["O", "6g", 0.1468, 0.6893, 0.3031]]}}, "values": {"formation_energy_eV_per_atom": -2.745, "energy_above_hull_meV_per_atom": 71, "cohesive_energy_eV_per_atom": 5.95, "band_gap_eV": 0.0, "states_at_fermi_level_per_eV_per_atom": 0.15, "unenhanced_sommerfeld_coefficient_mJ_per_K2_per_mol_of_atoms": 0.36, "density_g_per_cm3": 6.32, "volume_Å3_per_atom": 13.37, "magnetic_order": "none", "formation_energy_with_spin_orbit_eV_per_atom": -2.745, "band_gap_with_spin_orbit_eV": 0.0, "states_at_fermi_level_with_spin_orbit_per_eV_per_atom": null, "dimensions_of_bonding": 3, "is_polar": false, "nearest_neighbours_Å": {"Ga–O": 1.81, "Ta–O": 2.02, "La–O": 2.44}, "neighbours": {"La": "8 O at 2.44 to 2.93 Å", "Ga1": "4 O (1 at 1.81 and 3 at 1.85 Å) [GaO₄ tetrahedron, angles 100 to 118°]", "Ga2": "6 O (4 at 1.87 and 2 at 2.70 Å)", "Ta": "6 O at 2.02 Å [TaO₆ octahedron, angles 85 to 105°]", "O1": "1 Ga at 1.81 Å and 3 La at 2.64 Å", "O2": "2 Ga at 1.87 and 2.70 Å, 1 Ta at 2.02 Å and 1 La at 2.44 Å", "O3": "2 Ga at 1.85 and 1.87 Å (118° apart) and 2 La at 2.46 and 2.93 Å"}, "shortest_distances_of_other_pairs_Å": {"Ga–Ga": 3.2, "Ga–Ta": 3.29, "La–Ga": 3.47, "La–Ta": 3.52}, "lowest_mixture_of_other_formulas": [{"formula": "La3Ga5O12", "space_group": "Ia-3d", "share_of_atoms": 0.58, "formation_energy_eV_per_atom": -2.747, "structure_is_from": "the Materials Project"}, {"formula": "LaTaO4", "space_group": "P2_1/c", "share_of_atoms": 0.261, "formation_energy_eV_per_atom": -3.521, "structure_is_from": "the Materials Project"}, {"formula": "GaO", "space_group": "Pbca", "share_of_atoms": 0.087, "formation_energy_eV_per_atom": -1.769, "structure_is_from": "our own calculations"}, {"formula": "Ga2O3", "space_group": "C2/m", "share_of_atoms": 0.072, "formation_energy_eV_per_atom": -2.087, "structure_is_from": "the Materials Project"}], "energy_above_that_mixture_meV_per_atom": 71}, "notes_on_the_results": {"notes": ["The values with spin–orbit coupling rest on a further run, with no atom moved. All the others leave it out. The states vary steeply with energy near the Fermi level, so their average can be far from the density at that level itself.", "Through its 8 O, La shares edges with 4 La, 4 Ga and 1 Ta, and corners with 6 Ga. Through its 4 O, Ga1 shares edges with 3 La, and corners with 3 La and 3 Ga (Ga–O–Ga 118°). Through its 6 O, Ga2 shares edges with 2 La, 2 Ga and 2 Ta, and corners with 4 La and 2 Ga (Ga–O–Ga 118°). Through its 6 O, Ta shares edges with 3 La and 6 Ga.", "The formation energy is relative to double hcp La, α-Ga, bcc Ta and O₂ molecules.", "No lower state came from starting with parallel spins.", "Its Fermi level lies about 0.8 eV above a gap of about 4.3 eV, with 1 electron between them for every 23 atoms."]}, "run_times": {"relaxation_and_ground_state": ["The learned potential PET-MAD, first guess at the structure, which DFT may not use (23 atoms): 11 s on 4 vCPUs (Intel Xeon).", "r²SCAN single point, 4 runs (23 atoms): from 17 s (72 k-points, light settings) to 36 s (36 k-points, spin-polarised) on 4 vCPUs (AMD EPYC), summing to 1.8 min.", "r²SCAN single point (23 atoms, 288 k-points): 16 s on 16 vCPUs (AMD EPYC).", "r²SCAN relaxation (23 atoms, 180 k-points, 7 steps): 27 s on 16 vCPUs (AMD EPYC).", "r²SCAN single point with band energies (23 atoms, 180 k-points, bands at 123 k-points): 30 s on 16 vCPUs (AMD EPYC).", "r²SCAN single point with density of states (23 atoms, 72 k-points, 576-point k-mesh for the density of states): 17 s on 16 vCPUs (AMD EPYC).", "r²SCAN+SOC single point with density of states (23 atoms, 72 k-points, 576-point k-mesh for the density of states): 53 s on 16 vCPUs (AMD EPYC).", "Together these used 46 vCPU-minutes."]}}